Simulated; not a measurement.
{"formula": "C7H7IO", "space_group": "Pca2_1", "property": "Bader charges", "method": {"name": "r²SCAN+rVV10, with Bader's analysis of the density", "program": "our DFT code", "known_error": "In our tests on over 100 crystals, our DFT code's and VASP's mean charges of an element differed by 0.01 e in the median, and by about 0.3 e at most, in perchlorates, where our DFT code's match a calculation with all the electrons."}, "notes": ["Sites are numbered by element in the order of the structure's list, and are given only where an element's atoms differ by 0.05 e or more.", "A Bader charge is not an oxidation state: in a salt it's usually smaller, and in an alloy it also counts how the atoms share the space.", "Our own script averages the atoms' charges, and gives any maximum of the density on a bond between two like atoms of a non-metal or metalloid to those atoms.", "The values leave out spin–orbit coupling.", "The remaining notes are on the crystal's structure and ground state.", "In a crystal of molecules, the gap in r²SCAN+rVV10 was typically 35 to 45% narrower than by G₀W₀ in our tests."], "values": {"mean_charges_e": {"C": 0.09, "H": 0.06, "O": -1.17, "I": 0.12}, "charges_of_unlike_sites_e": {"C1": 0.5, "C2": 0.0, "C3": -0.03, "C4": -0.27, "C5": -0.04, "C6": -0.01, "C7": 0.45}, "mean_basin_volumes_Å3": {"C": 10.5, "H": 6.5, "O": 13.6, "I": 48.2}}, "structure": {"cell": {"a": 6.177, "b": 7.019, "c": 16.7}, "sites": [["C", "4a", 0.0064, 0.2456, 0], ["C", "4a", 0.0237, 0.3175, 0.1409], ["C", "4a", 0.1157, 0.3265, 0.0647], ["C", "4a", 0.1772, 0.7676, 0.6517], ["C", "4a", 0.1955, 0.8398, 0.5114], ["C", "4a", 0.2118, 0.8452, 0.0868], ["C", "4a", 0.212, 0.3259, 0.4086], ["H", "4a", 0.0549, 0.9111, 0.0952], ["H", "4a", 0.1107, 0.3781, 0.1911], ["H", "4a", 0.0858, 0.2618, 0.4457], ["H", "4a", 0.1774, 0.2993, 0.3457], ["H", "4a", 0.2188, 0.4793, 0.4196], ["H", "4a", 0.224, 0.9038, 0.9603], ["H", "4a", 0.272, 0.3942, 0.0575], ["O", "4a", 0.0835, 0.2394, 0.9239], ["I", "4a", 0.1783, 0.7809, 0.2654]], "relaxed_in": "r²SCAN+rVV10", "starting_structure": "a measured one from the Crystallography Open Database"}, "ground_state": {"method": "r²SCAN+rVV10", "program": "our DFT code", "energy_above_hull_meV_per_atom": 215, "magnetic_order": "none"}, "run_times": {"this_property": ["Our DFT code, r²SCAN+rVV10 single point with Bader charges (64 atoms, 60 k-points): 24 s on 16 vCPUs (AMD EPYC)."]}}